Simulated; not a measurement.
{"formula": "HfV2", "space_group": "Fd-3m", "property": "relaxed structure and ground state", "method": {"name": "PBE+D3", "program": "dft", "in_general": "The crystal is relaxed with density functional theory in a plane-wave PAW code, using PBE+D3, with spin. That is PBE, a GGA functional, with the D3(BJ) correction for dispersion forces. DFT starts from a learned potential's guess (PET-MAD or PET-OMat) where that lies near the starting structure, and from the starting structure too where the guess goes far. A few collinear magnetic orders are tried wherever a moment survives, and the relaxation keeps the starting symmetry unless such an order lowers it. All this is at 0 K, for perfectly ordered crystals, without zero-point energy, spin–orbit coupling or a Hubbard U."}, "structure": {"origin_choice": 2, "cell": {"a": 7.218}, "sites": [["Hf", "8a", 0.125, 0.125, 0.125], ["V", "16d", 0.5, 0.5, 0.5]], "relaxed_in": "PBE+D3", "starting_structure": "a measured one from the Crystallography Open Database", "before_relaxation": {"space_group": "Fd-3m", "origin_choice": 2, "cell": {"a": 7.387}, "sites": [["Hf", "8a", 0.125, 0.125, 0.125], ["V", "16d", 0.5, 0.5, 0.5]]}}, "values": {"volume_Å3_per_atom": 15.67, "density_g_per_cm3": 9.9, "formation_energy_eV_per_atom": 0.061, "band_gap_eV": 0.0, "magnetic_order": "none"}, "measured": ["Measured at an unlisted temperature: a = 7.387 Å (Rapp and Benediktsson, Physics Letters A 74, 449, 1979; COD 1538991). The relaxed volume is 6.7% smaller."], "notes_on_the_results": {"notes": ["Relaxed HfV₂: space group Fd-3m, 6 atoms in the primitive cell, 15.67 Å³ per atom, 9.90 g/cm³", "Neighbours: Hf has 12 V at 2.99 Å and 4 Hf at 3.13 Å. V has 6 V at 2.55 Å and 6 Hf at 2.99 Å [icosahedron].", "Formation energy: 0.061 eV per atom, from hcp Hf (space group P6_3/mmc) and bcc V (space group Im-3m).", "Magnetism: no moments. No lower state came from starting with parallel or opposed spins.", "Band gap (PBE+D3): none, so it is a metal. The density of states at the Fermi level, averaged over about 0.1 eV, is 2.20 per eV per atom."]}, "run_times": {"this_calculation": ["PBE+D3 single point, 12 runs: from 4 s (6 atoms, 7×7×7 k-mesh, light settings) to 2.2 min (12 atoms, 256 k-points, spin-polarised, light settings) on 4 vCPUs, summing to 7.6 min.", "PBE+D3 relaxation (6 atoms, 7×7×7 k-mesh, 5 steps): 19 s on 4 vCPUs (Intel Xeon).", "PBE+D3 single point with band energies (6 atoms, 8×8×8 k-mesh, bands at 96 k-points): 6 s on 4 vCPUs (AMD EPYC).", "s-dftd3, D3 dispersion energies at several volumes (6 atoms): 1 s on 4 vCPUs (AMD EPYC).", "Together these used 32 vCPU-minutes."]}}